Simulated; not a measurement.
{"formula": "Ba2Ni2Zn", "space_group": "C2/m", "property": "Bader charges", "method": {"name": "r²SCAN+rVV10, with Bader's analysis of the density", "program": "our DFT code", "known_error": "In our tests on over 100 crystals, our DFT code's and VASP's mean charges of an element differed by 0.01 e in the median, and by about 0.3 e at most, in perchlorates, where our DFT code's match a calculation with all the electrons."}, "notes": ["A Bader charge is not an oxidation state: in a salt it's usually smaller, and in an alloy it also counts how the atoms share the space.", "Our own script averages the atoms' charges, and gives any maximum of the density on a bond between two like atoms of a non-metal or metalloid to those atoms.", "Electrons between the atoms, as in an electride, count as an atom's unless the density has a maximum there."], "caution": "The crystal's structure or ground state is in some doubt; see the notes after the results.", "structure": {"cell": {"a": 7.312, "b": 4.234, "c": 9.72, "beta": 109.36}, "sites": [["Ba", "4i", 0.2134, 0, 0.7227], ["Ni", "4i", 0.348, 0, 0.0334], ["Zn", "2a", 0, 0, 0]], "relaxed_in": "r²SCAN+rVV10", "starting_structure": "a calculated one from the Alexandria database"}, "values": {"mean_charges_e": {"Ba": 0.66, "Ni": -0.58, "Zn": -0.16}, "mean_basin_volumes_Å3": {"Ba": 44.4, "Ni": 17.7, "Zn": 17.8}}, "ground_state": {"method": "r²SCAN+rVV10", "program": "our DFT code", "energy_above_hull_meV_per_atom": null, "magnetic_order": "antiferromagnetic"}, "notes_on_the_results": {"notes": ["The remaining notes are on the crystal's structure and ground state.", "The crystal's relaxation began in space group R-3m with 5 atoms in the primitive cell, and didn't keep that symmetry.", "Each spin is spread over several atoms or lies between them. The spin density's absolute value adds up to 0.76 μB per formula unit, and the moments within atomic spheres, without their signs, to 0.09. The state that counts as parallel spins has a net moment of 0.99 μB per formula unit. DFT often gives a metal weak moments that the real one lacks, so this one's may not be real.", "Against the structure on which the magnetic orders were first compared, the lowest one's relaxation strains the crystal by up to 9.2% and shifts atoms by up to 0.47 Å."]}, "run_times": {"this_property": ["Our DFT code, r²SCAN+rVV10 single point with Bader charges (10 atoms, 392 k-points, spin-polarised): 4.1 min on 4 vCPUs (Intel Xeon)."]}}